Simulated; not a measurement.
{"formula": "Rb3GaCl6", "space_group": "Cmc2_1", "property": "electric field gradients and quadrupole couplings", "method": {"name": "r²SCAN+rVV10", "program": "dft", "known_error": "In our tests on 74 crystals, 83 quadrupole couplings of various elements lay typically 10% from the measured ones, and within 25% four times in five, though small ones can be far off."}, "notes": ["The gradients are for atoms at rest. Vzz is the tensor's principal value of largest size. A coupling is the size of eQVzz/h, for the isotope's tabulated quadrupole moment Q (Stone, IAEA, INDC(NDS)-0833, 2021). A site's number counts its element's sites in the structure's order.", "The remaining notes are on the crystal's structure and ground state.", "The gap of a halide in r²SCAN+rVV10 is typically 25 to 35% too narrow, by our tests."], "caution": "Some of these results are doubtful; see the notes after them.", "values": {"sites": {"Rb1": {"Vzz_1e21_V_per_m2": -5.84, "asymmetry": 0.97, "isotope": "87Rb", "quadrupole_coupling_size_MHz": 18.8, "highest_NQR_line_MHz": 10.8}, "Rb2": {"Vzz_1e21_V_per_m2": 2.18, "asymmetry": 0.8, "isotope": "87Rb", "quadrupole_coupling_size_MHz": 7.05, "highest_NQR_line_MHz": 3.88}, "Ga": {"Vzz_1e21_V_per_m2": 1.63, "asymmetry": 0.94, "isotope": "69Ga", "quadrupole_coupling_size_MHz": 6.75, "highest_NQR_line_MHz": 3.84}, "Cl1": {"Vzz_1e21_V_per_m2": 18.4, "asymmetry": 0.0, "Vzz_axis": "along c (towards a neighbouring Ga)", "isotope": "35Cl", "quadrupole_coupling_size_MHz": 36.3, "highest_NQR_line_MHz": 18.2}, "Cl2": {"Vzz_1e21_V_per_m2": 15.8, "asymmetry": 0.01, "Vzz_axis": "towards a neighbouring Ga", "isotope": "35Cl", "quadrupole_coupling_size_MHz": 31.2, "highest_NQR_line_MHz": 15.6}, "Cl3": {"Vzz_1e21_V_per_m2": 16.3, "asymmetry": 0.13, "Vzz_axis": "towards a neighbouring Ga", "isotope": "35Cl", "quadrupole_coupling_size_MHz": 32.1, "highest_NQR_line_MHz": 16.1}, "Cl4": {"Vzz_1e21_V_per_m2": 0.81, "asymmetry": 0.27, "Vzz_axis": "at 54° to its shortest bond (to Rb)", "isotope": "35Cl", "quadrupole_coupling_size_MHz": 1.59, "highest_NQR_line_MHz": 0.806}}}, "structure": {"cell": {"a": 13.723, "b": 12.418, "c": 7.512}, "sites": [["Rb", "4a", 0, -0.0033, 0], ["Rb", "8b", 0.1871, 0.3805, 0.1019], ["Ga", "4a", 0, 0.2913, 0.6832], ["Cl", "4a", 0, 0.284, 0.3957], ["Cl", "4a", 0, 0.455, 0.7894], ["Cl", "8b", 0.1216, 0.2014, 0.7964], ["Cl", "8b", 0.1855, 0.086, 0.2425]], "relaxed_in": "r²SCAN+rVV10", "starting_structure": "a calculated one from the Alexandria database"}, "ground_state": {"method": "r²SCAN+rVV10", "program": "dft", "energy_above_hull_meV_per_atom": 73, "magnetic_order": "none"}, "notes_on_the_results": {"notes": ["By Löwdin's projections, Cl1's p orbital along the axis of Vzz holds 1.62 electrons, and the two across it 1.91 each on average; Cl2's p orbital along the axis of Vzz holds 1.63 electrons, and the two across it 1.92 each on average; Cl3's p orbital along the axis of Vzz holds 1.63 electrons, and the two across it 1.92 each on average. These counts move charge from anions to cations, so they compare only between sites with like neighbours, and to about 0.03 electron. In our tests such counts followed large changes of a gradient, but not always those of about 10%.", "Where the asymmetry is near 1, Vzz's sign and axis say little.", "The remaining notes are on the crystal's structure and ground state.", "The crystal's relaxation moved far from the starting structure."]}, "run_times": {"this_property": ["r²SCAN+rVV10 single point with electric field gradients (20 atoms, 75 k-points): 18 s on 16 vCPUs (Intel Xeon).", "r²SCAN+rVV10 single point (20 atoms, 75 k-points): 33 s on 16 vCPUs (Intel Xeon).", "Together these used 14 vCPU-minutes."]}}